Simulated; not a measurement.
{"formula": "Cu3VTe4", "space_group": "P-43m", "property": "quasiparticle band gap", "method": {"name": "G₀W₀ from r²SCAN, without phonons or spin–orbit coupling, but for the values that name the coupling", "program": "dft", "known_error": ""}, "notes": ["For the gap with spin–orbit coupling, each band edge is moved as the coupling moves it in r²SCAN.", "The DFT code gives the quasiparticle levels, and our own scripts extrapolate them in plane waves and k-points and interpolate them onto a denser mesh of k-points.", "Coordinates of k are in the reciprocal axes of the conventional cell."], "structure": {"cell": {"a": 5.846}, "sites": [["Cu", "3c", 0, 0.5, 0.5], ["V", "1b", 0.5, 0.5, 0.5], ["Te", "4e", 0.2467, 0.2467, 0.2467]], "relaxed_in": "r²SCAN+rVV10", "starting_structure": "a calculated one from the Materials Project"}, "values": {"band_gap_eV": 1.17, "gap_type": "indirect", "valence_top_at": "R", "conduction_bottom_at": "X", "least_direct_gap_eV": 1.44, "least_direct_gap_at": "near k = (0.5, 0.5, 0.11)", "numerical_error_eV": 0.08, "quasiparticle_weight_at_valence_top": 0.73, "quasiparticle_weight_at_conduction_bottom": 0.67, "gap_between_the_same_states_in_r²SCAN_eV": 0.74, "gap_between_the_same_states_with_bare_exchange_eV": 8.8, "band_gap_with_spin_orbit_eV": 1.08, "least_direct_gap_with_spin_orbit_eV": 1.43}, "ground_state": {"method": "r²SCAN+rVV10", "program": "dft", "energy_above_hull_meV_per_atom": 0, "band_gap_eV": 0.73, "band_gap_with_spin_orbit_eV": 0.64, "magnetic_order": "none"}, "notes_on_the_results": {"notes": ["G₀W₀ starts from r²SCAN without rVV10, whose gap on this structure is 0.74 eV.", "On 64 k-points, with the screening and the empty bands cut off at 100 eV, G₀W₀'s gap is an unconverged 1.41 eV. Extrapolating the mesh, from 32 and 64 points, changes that by +0.01 eV. Extrapolating the basis, by runs with harder PAW files and cutoffs of up to 260 eV on a coarser mesh, and by a remainder that is fitted to higher cutoffs in small cells, changes it by −0.25 eV. The numerical error is about ±0.08 eV, mostly from the basis."]}, "run_times": {"this_property": ["G₀W₀@r²SCAN quasiparticle energies with their ground state, 5 runs (8 atoms): from 9 s (4 k-points, 521 bands, 100 eV screening cutoff) to 70 s (4 k-points, 1,969 bands, 260 eV screening cutoff) on 4 vCPUs (AMD EPYC), summing to 2.6 min.", "G₀W₀@r²SCAN quasiparticle energies with their ground state (8 atoms, 4×4×4 k-mesh, 521 bands, 100 eV screening cutoff): 19 s on 16 vCPUs (AMD EPYC).", "r²SCAN+rVV10 single point with band energies, 2 runs (8 atoms, 108 k-points): 7 s (bands at 1 k-point) and 8 s (bands at 6 k-points) on 4 vCPUs (AMD EPYC).", "r²SCAN single point, 2 runs (8 atoms): 5 s (54 k-points) and 9 s (256 k-points) on 4 vCPUs (Intel Xeon).", "r²SCAN single point with band energies (8 atoms, 108 k-points, bands at 51 k-points): 8 s on 16 vCPUs (Intel Xeon).", "r²SCAN single point with band energies (8 atoms, 108 k-points, bands at 44 k-points): 7 s on 4 vCPUs (AMD EPYC 9R45).", "r²SCAN+SOC single point with band energies (8 atoms, 5×5×5 k-mesh, with a search for the band edges over many further k-points): 13 s on 16 vCPUs (AMD EPYC).", "r²SCAN single point with band energies (8 atoms, 108 k-points, bands at 1 k-point): 7 s on 4 vCPUs (AMD EPYC).", "Together these used 24 vCPU-minutes."]}}